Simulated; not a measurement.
{"material": "amorphous SiO₂/largely crystalline HfO₂ with an oxide layer of 75% Zr and 25% Pm", "family": "dipole layers between amorphous silica and largely crystalline hafnia", "design": {"dopant": "Zr", "codopant": "Pm", "share": 25}, "added_cations_1e14_per_cm2": {"Pm": 1.81, "Zr": 5.44}, "method": "Learned potentials made this structure. NEP89 quenched the two films, and PET-MAD relaxed them, and then, with every mass set to 25 u, melted the middle of the stack at 5000 K, held it at 3200 K for 4.5 ps, cooled it to 1400 K in 9 ps and then to 100 K, and relaxed it. r²SCAN in our DFT code at 500 eV (PAW, Γ point, dipole correction) then relaxed it for up to 12 steps, towards 0.12 eV/Å. Atoms tagged 0 stayed where the potentials put them, and those tagged 2 moved as one body. The undoped stacks' and crystalline oxides' values were calculated beforehand in our DFT code, with the same PAW files. A threshold shift is the vacuum step of a blank, which is the same stack with a layer of HfO₂, less this stack's. The learned potential is poor for open 4f shells, so it melted La in place of Pm, and only the DFT relaxation tells the two apart. There Pm is trivalent, with its 4f electrons held in the core, so their levels are left out of the gap.", "check_against_measurements": "This method missed its check: for six elements, differences between mean shifts were 0.32 V off, where 0.25 was allowed and predicting no change gives 0.44. That supports a large change's direction, and not its size. The other quantities are unchecked. No measured shift was compared for Pm. No measured shift was compared for Zr.", "limits": "There is no silicon channel, gate metal or fixed charge, and the layer was put at the interface by hand. The potentials have no explicit long-range electrostatics. PET-MAD's energies favour large dipoles more than r²SCAN's do, so it probably exaggerates differences between layers. The slab's free faces can set its gap. The melt's height is fixed by an assumed volume for each oxide, which the added thickness mostly repeats.", "note": "This is one small glass. Its step scatters from glass to glass by 0.6 to 1.2 V, depending on the layer, so only the mean of many is a prediction. A state's shares are as our DFT code divides it among the atoms, and another division would give other shares.", "caution": "Some of these results are doubtful; see the notes after them.", "zero_of_the_shifts": "The blank only adds HfO₂ to HfO₂, which should shift nothing, yet its vacuum step lies 0.26 ± 0.05 V from that of the stack with no layer, for an unknown cause. So the zero of these shifts is unsure by about that much, and those from the blank were mostly more negative than the measured ones. This layer's mean shift is negative from the blank and positive from the stack with no layer, so the calculation doesn't show which way it moves a threshold.", "threshold_shift_of_all_cells_V": {"mean": -0.224, "standard_error": 0.069, "cells": 126, "mean_from_the_stack_with_no_layer": 0.037}, "r2SCAN": {"vacuum_step_hafnia_less_silica_eV": -0.866, "slab_gap_eV": 4.561, "highest_filled_state_shares": {"O": 0.95, "Si": 0.0, "Hf": 0.04, "Zr": 0.0, "Pm": 0.0}, "lowest_empty_state_shares": {"O": 0.4, "Si": 0.0, "Hf": 0.6, "Zr": 0.01, "Pm": 0.0}, "threshold_shift_V": -0.679, "largest_force_left_eV_per_angstrom": 0.067, "dopants": {"Pm": {"effective_coordination_number": 5.16, "oxygen_bond_angstrom": 2.382, "share_of_its_oxygens_on_Si": 0.36, "share_of_its_oxygens_on_Hf": 0.73}, "Zr": {"effective_coordination_number": 5.24, "oxygen_bond_angstrom": 2.079, "share_of_its_oxygens_on_Si": 0.38, "share_of_its_oxygens_on_Hf": 0.62}}, "Si_O_Si_bridges": 42, "oxygens_on_one_Si": 12, "O_O_bonds": 0}, "structure_from_the_learned_potentials": {"cell_angstrom": [10.5, 10.5, 29.0], "elements": "O Si Si Si O O O Si O O O O O O O Si O O Si Si O O Si O O Si O O Si O Si O Si O Si O O O Si O O O O O Si Si O O O Si O O O O Si O O Si O O O O O Si O Si O Si Si Si O O O O O Hf O Hf O O Hf Hf Hf Hf Hf O O O Hf O O O O Hf O Hf O O O O O O O O O O O O O Hf O Hf Hf O Hf Hf O O O O Hf Hf O O O Hf O O Hf O Hf Hf Hf O O O Hf O O O O Hf O O O O O Zr O Zr Zr O Pm O O Zr O O O Pm Zr Zr O O O O O", "tags": "11101010011010101100010010001110100001111110111101101010100001010011101011112111111121212122222122121222122212212221111121112221112222112212212111111111111111111111111", "positions_angstrom": [[10.179, 0.825, 11.973], [7.205, 9.715, 10.175], [1.24, 7.546, 11.797], [6.634, 8.382, 7.278], [9.914, 5.057, 14.72], [3.826, 2.789, 8.592], [8.743, 10.263, 10.033], [9.465, 2.589, 8.045], [0.504, 2.255, 7.582], [5.81, 4.726, 17.97], [0.245, 7.633, 10.529], [0.215, 10.23, 7.539], [7.106, 8.497, 11.261], [9.564, 5.928, 5.858], [9.069, 9.159, 12.772], [0.152, 10.073, 5.904], [9.353, 2.254, 9.644], [7.138, 7.812, 14.02], [8.408, 1.641, 5.609], [4.251, 2.934, 7.053], [5.741, 6.997, 7.279], [0.705, 6.396, 12.772], [5.97, 5.375, 7.2], [7.142, 5.053, 6.137], [6.749, 5.58, 11.11], [5.689, 0.572, 5.871], [8.088, 7.968, 6.734], [10.138, 7.206, 8.168], [9.889, 0.876, 10.365], [2.662, 6.851, 11.295], [5.7, 5.021, 10.024], [8.391, 1.663, 7.243], [5.13, 0.907, 11.879], [6.766, 9.087, 8.72], [2.854, 0.858, 5.916], [1.548, 0.157, 5.244], [4.211, 0.313, 5.201], [0.915, 0.718, 9.743], [10.499, 6.43, 9.503], [9.86, 7.796, 15.379], [5.256, 3.609, 10.696], [0.289, 10.134, 14.434], [3.871, 1.487, 10.952], [4.683, 4.481, 6.754], [0.639, 8.773, 15.296], [2.759, 5.609, 10.237], [4.315, 5.834, 9.722], [6.266, 0.424, 10.77], [3.076, 2.492, 5.991], [1.876, 2.829, 14.459], [1.446, 5.678, 9.278], [6.43, 4.784, 8.636], [9.305, 5.504, 10.119], [9.149, 4.119, 7.649], [8.376, 5.338, 11.449], [2.651, 0.53, 7.526], [1.209, 9.105, 12.244], [9.586, 7.378, 6.635], [9.504, 0.503, 5.21], [8.792, 3.213, 5.21], [6.974, 1.133, 5.02], [5.449, 2.062, 13.04], [6.045, 9.573, 6.365], [7.885, 8.086, 12.623], [5.433, 1.809, 6.907], [8.686, 4.574, 6.155], [8.571, 3.948, 12.205], [10.458, 9.964, 12.848], [3.85, 2.9, 10.201], [1.196, 0.878, 8.16], [0.339, 2.477, 14.141], [10.424, 8.464, 5.738], [8.417, 2.572, 20.333], [8.515, 7.88, 20.332], [1.493, 3.02, 20.236], [8.624, 6.628, 18.635], [10.21, 1.257, 22.165], [3.36, 3.809, 19.868], [4.915, 7.924, 20.334], [5.004, 5.141, 20.277], [5.105, 1.227, 18.378], [10.099, 3.786, 19.82], [10.23, 9.331, 19.815], [6.728, 9.189, 19.857], [6.71, 5.036, 23.553], [0.087, 5.482, 18.903], [4.961, 8.988, 23.918], [1.836, 6.261, 16.553], [4.961, 7.62, 22.447], [9.939, 10.49, 18.071], [3.206, 3.785, 21.968], [6.71, 6.504, 22.159], [10.213, 3.785, 21.971], [10.209, 5.034, 23.556], [3.208, 1.256, 22.162], [6.582, 3.472, 16.349], [4.957, 3.738, 23.918], [1.462, 8.984, 23.919], [2.966, 5.432, 18.742], [10.209, 6.504, 22.163], [3.53, 2.925, 18.02], [1.462, 3.738, 23.93], [1.459, 0.927, 23.98], [8.46, 0.931, 23.979], [5.022, 10.399, 20.037], [8.456, 6.182, 23.977], [6.717, 3.783, 21.97], [4.961, 0.929, 23.972], [4.983, 2.521, 20.197], [4.96, 2.37, 22.447], [6.717, 9.033, 21.964], [3.322, 7.908, 15.996], [1.459, 7.619, 22.445], [1.459, 6.181, 23.977], [8.46, 7.621, 22.445], [1.413, 6.906, 18.432], [6.899, 2.586, 18.256], [10.033, 2.601, 18.259], [8.482, 10.39, 20.189], [1.495, 7.869, 20.268], [10.21, 10.281, 23.551], [3.239, 9.409, 19.796], [1.459, 10.422, 19.785], [4.405, 9.433, 15.516], [3.212, 6.505, 22.163], [6.712, 10.284, 23.549], [10.212, 9.034, 21.964], [1.845, 3.773, 15.828], [6.605, 3.922, 19.816], [10.159, 7.922, 18.312], [1.459, 2.372, 22.454], [8.462, 2.374, 22.452], [3.209, 10.281, 23.549], [8.465, 3.739, 23.929], [8.264, 5.048, 19.797], [8.121, 5.892, 16.866], [3.209, 5.033, 23.554], [6.713, 1.255, 22.16], [6.789, 10.498, 18.255], [4.962, 6.181, 23.98], [8.463, 8.988, 23.921], [4.957, 6.575, 18.761], [3.209, 9.033, 21.962], [1.519, 9.15, 16.616], [8.591, 6.595, 12.465], [5.55, 1.577, 16.308], [4.787, 3.804, 15.455], [1.493, 5.728, 14.454], [3.51, 6.03, 14.608], [4.587, 0.691, 14.692], [3.486, 4.702, 16.706], [2.754, 1.504, 14.792], [1.402, 1.112, 17.569], [7.166, 4.678, 14.595], [3.444, 0.192, 18.105], [8.476, 1.215, 18.644], [4.698, 10.226, 12.867], [2.473, 3.935, 13.432], [6.737, 7.571, 18.543], [4.933, 4.544, 13.359], [9.052, 3.375, 14.125], [8.362, 6.437, 15.013], [1.824, 7.904, 14.531], [4.581, 6.507, 16.758], [8.188, 2.492, 15.667], [3.295, 7.997, 18.268], [2.761, 4.023, 10.686]]}, "structure_after_r2SCAN": {"cell_angstrom": [10.5, 10.5, 29.0], "elements": "O Si Si Si O O O Si O O O O O O O Si O O Si Si O O Si O O Si O O Si O Si O Si O Si O O O Si O O O O O Si Si O O O Si O O O O Si O O Si O O O O O Si O Si O Si Si Si O O O O O Hf O Hf O O Hf Hf Hf Hf Hf O O O Hf O O O O Hf O Hf O O O O O O O O O O O O O Hf O Hf Hf O Hf Hf O O O O Hf Hf O O O Hf O O Hf O Hf Hf Hf O O O Hf O O O O Hf O O O O O Zr O Zr Zr O Pm O O Zr O O O Pm Zr Zr O O O O O", "tags": "11101010011010101100010010001110100001111110111101101010100001010011101011112111111121212122222122121222122212212221111121112221112222112212212111111111111111111111111", "positions_angstrom": [[10.209, 0.858, 11.982], [7.224, 9.709, 10.182], [1.348, 7.602, 11.773], [6.634, 8.382, 7.278], [10.181, 5.06, 14.671], [3.826, 2.789, 8.592], [8.753, 10.283, 10.043], [9.465, 2.589, 8.045], [0.504, 2.255, 7.582], [6.192, 4.711, 17.958], [0.296, 7.644, 10.544], [0.215, 10.23, 7.539], [7.199, 8.498, 11.288], [9.564, 5.928, 5.858], [9.206, 9.157, 12.772], [0.152, 10.073, 5.904], [9.36, 2.267, 9.645], [7.356, 7.774, 14.043], [8.408, 1.641, 5.609], [4.251, 2.934, 7.053], [5.741, 6.997, 7.279], [0.924, 6.44, 12.79], [5.97, 5.375, 7.2], [7.142, 5.053, 6.137], [6.887, 5.539, 11.118], [5.689, 0.572, 5.871], [8.088, 7.968, 6.734], [10.138, 7.206, 8.168], [9.899, 0.895, 10.374], [2.762, 6.976, 11.206], [5.782, 5.045, 10.055], [8.391, 1.663, 7.243], [5.168, 0.946, 11.889], [6.766, 9.087, 8.72], [2.854, 0.858, 5.916], [1.548, 0.157, 5.244], [4.211, 0.313, 5.201], [0.919, 0.72, 9.742], [10.592, 6.458, 9.489], [10.167, 7.8, 15.372], [5.284, 3.657, 10.726], [0.466, 10.151, 14.412], [3.904, 1.564, 10.992], [4.683, 4.481, 6.754], [0.922, 8.816, 15.271], [2.856, 5.697, 10.206], [4.429, 5.896, 9.751], [6.268, 0.406, 10.769], [3.076, 2.492, 5.991], [2.155, 2.843, 14.497], [1.564, 5.783, 9.216], [6.43, 4.784, 8.636], [9.44, 5.473, 10.094], [9.149, 4.119, 7.649], [8.527, 5.318, 11.432], [2.651, 0.53, 7.526], [1.318, 9.164, 12.205], [9.586, 7.378, 6.635], [9.504, 0.503, 5.21], [8.792, 3.213, 5.21], [6.974, 1.133, 5.02], [5.591, 2.081, 13.042], [6.045, 9.573, 6.365], [8.035, 8.072, 12.617], [5.433, 1.809, 6.907], [8.686, 4.574, 6.155], [8.757, 3.936, 12.189], [10.57, 9.999, 12.842], [3.872, 2.961, 10.21], [1.196, 0.878, 8.16], [0.638, 2.499, 14.094], [10.424, 8.464, 5.738], [8.796, 2.533, 20.33], [8.901, 7.844, 20.329], [1.878, 2.987, 20.266], [9.01, 6.587, 18.643], [10.592, 1.24, 22.172], [3.732, 3.774, 19.871], [5.268, 7.889, 20.32], [5.386, 5.116, 20.258], [5.468, 1.189, 18.386], [10.485, 3.722, 19.82], [10.585, 9.289, 19.816], [7.096, 9.16, 19.86], [7.092, 5.019, 23.56], [0.464, 5.425, 18.92], [5.343, 8.971, 23.925], [2.164, 6.308, 16.552], [5.344, 7.603, 22.454], [10.276, 10.419, 18.074], [3.588, 3.768, 21.974], [7.092, 6.487, 22.166], [10.595, 3.768, 21.977], [10.592, 5.017, 23.563], [3.59, 1.239, 22.169], [6.889, 3.446, 16.34], [5.339, 3.722, 23.925], [1.845, 8.968, 23.926], [3.324, 5.404, 18.759], [10.591, 6.487, 22.17], [3.868, 2.917, 18.014], [1.844, 3.721, 23.937], [1.841, 0.91, 23.987], [8.842, 0.914, 23.986], [5.4, 10.37, 20.048], [8.838, 6.166, 23.984], [7.099, 3.766, 21.977], [5.343, 0.912, 23.979], [5.358, 2.493, 20.191], [5.342, 2.353, 22.453], [7.099, 9.016, 21.971], [3.64, 7.902, 15.974], [1.841, 7.602, 22.451], [1.841, 6.164, 23.984], [8.843, 7.604, 22.452], [1.788, 6.848, 18.48], [7.27, 2.557, 18.241], [10.456, 2.517, 18.277], [8.843, 10.36, 20.196], [1.88, 7.842, 20.284], [10.592, 10.264, 23.557], [3.616, 9.373, 19.798], [1.815, 10.38, 19.756], [4.735, 9.437, 15.536], [3.594, 6.488, 22.17], [7.094, 10.268, 23.556], [10.594, 9.017, 21.97], [2.093, 3.872, 15.802], [6.982, 3.891, 19.811], [10.551, 7.875, 18.31], [1.841, 2.355, 22.461], [8.844, 2.357, 22.458], [3.591, 10.264, 23.556], [8.847, 3.722, 23.935], [8.645, 4.996, 19.777], [8.492, 5.894, 16.864], [3.591, 5.016, 23.561], [7.096, 1.238, 22.166], [7.151, 10.463, 18.261], [5.344, 6.164, 23.987], [8.845, 8.971, 23.927], [5.334, 6.542, 18.738], [3.591, 9.016, 21.969], [1.839, 9.266, 16.543], [8.762, 6.596, 12.413], [5.868, 1.55, 16.312], [5.062, 3.768, 15.482], [1.782, 5.776, 14.454], [3.802, 6.061, 14.534], [4.798, 0.707, 14.741], [3.772, 4.673, 16.722], [2.96, 1.515, 15.011], [1.748, 0.97, 17.606], [7.418, 4.673, 14.606], [3.808, 0.169, 18.133], [8.846, 1.178, 18.644], [4.713, 10.286, 12.892], [2.846, 3.871, 13.444], [7.114, 7.535, 18.554], [5.188, 4.493, 13.416], [9.337, 3.37, 14.089], [8.655, 6.44, 15.011], [2.113, 7.938, 14.52], [4.877, 6.458, 16.737], [8.498, 2.49, 15.639], [3.636, 7.989, 18.238], [2.798, 4.11, 10.647]]}, "notes_on_the_results": {"known_limit": "Where our DFT code holds a lanthanide's 4f shell in the core, it uses pslibrary's PAW files with an added f projector. That projector was set by agreement with VASP, so a repeat in VASP isn't wholly independent. "}, "run_times": ["melt and quench of 2 cells with the learned potential PET-MAD, 64 runs (167 atoms): 2,367 to 5,759 s each on 4 vCPUs (AMD EPYC, Intel Xeon).", "r²SCAN relaxation in our DFT code, 127 runs (167 atoms): 127 to 958 s each on 16 vCPUs (AMD EPYC, Intel Xeon).", "HSE06 single point in our DFT code, 4 runs (167 atoms): 510 to 1,216 s each on 16 vCPUs (AMD EPYC, Intel Xeon)."]}